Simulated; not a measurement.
{"formula": "Ba2B10O17", "space_group": "P-1", "property": "Seebeck coefficient against doping and temperature", "of": {"carriers": "holes"}, "method": {"name": "Boltzmann equation at a constant relaxation time, on r²SCAN's bands with spin–orbit coupling", "program": "The DFT code and BoltzTraP2 26.3.1", "known_error": "In our only tests with gaps over 1 eV in r²SCAN, on three oxides and TiCoSb, whose gaps reach 2.2 eV, it fell short of all 14 measured coefficients, typically by a third. Our checks add no k-points between the lines that a note describes, so a value can occasionally be off by several times what they show, above all where many bands cross near an edge, as in a supercell."}, "notes": ["Each mass is that of one parabolic band with as many holes and the same conductivity or Seebeck coefficient.", "The values without an axis are for grains of all orientations side by side. In so low a symmetry the axes are the conductivity's principal ones, which are found anew at each doping and temperature.", "While one sign of carrier conducts, the coefficient depends on how the relaxation time changes with energy, and not on its length. The second set of values has scattering in proportion to the density of states, which in doped crystals missed measurements by more, nearly always falling short, and sometimes had the wrong sign.", "The highest power factor is sought among the dopings of 10¹⁷ to 10²¹ per cm³ that give the coefficient the carriers' own sign, and leave the Fermi level within 0.5 eV of the gap.", "Doping only moves the Fermi level in the static crystal's bands, which is crude at 10²¹ per cm³. Phonon drag and polarons are left out, and whether the crystal can be so doped or so heated isn't calculated.", "The remaining notes are on the crystal's structure and ground state.", "The gap in r²SCAN is typically 20 to 30% too narrow, by our tests."], "caution": "Some of these results are doubtful; see the notes after them.", "structure": {"cell": {"a": 6.732, "b": 9.926, "c": 10.116, "alpha": 76.09, "beta": 82.74, "gamma": 72.88}, "sites": [["Ba", "2i", 0.2279, 0.4775, 0.2097], ["Ba", "2i", 0.2477, 0.0219, 0.278], ["B", "2i", 0.0142, 0.7686, 0.4742], ["B", "2i", 0.1356, 0.2497, 0.9798], ["B", "2i", 0.2164, 0.7069, 0.8839], ["B", "2i", 0.2365, 0.5045, 0.5308], ["B", "2i", 0.247, 0.1071, 0.6979], ["B", "2i", 0.2698, 0.9905, 0.9532], ["B", "2i", 0.2727, 0.7991, 0.6299], ["B", "2i", 0.3008, 0.3894, 0.7828], ["B", "2i", 0.3577, 0.2436, 0.4765], ["B", "2i", 0.5038, 0.729, 0.0108], ["O", "2i", 0.0509, 0.1337, 0.6602], ["O", "2i", 0.0706, 0.6654, 0.9774], ["O", "2i", 0.1343, 0.0976, 0.0087], ["O", "2i", 0.121, 0.6242, 0.4482], ["O", "2i", 0.1603, 0.3117, 0.8327], ["O", "2i", 0.1564, 0.7767, 0.7538], ["O", "2i", 0.1668, 0.2311, 0.4301], ["O", "2i", 0.1674, 0.8293, 0.5153], ["O", "2i", 0.2491, 0.498, 0.6675], ["O", "2i", 0.2949, 0.2629, 0.0552], ["O", "2i", 0.3216, 0.0087, 0.8155], ["O", "2i", 0.3642, 0.8659, 0.0396], ["O", "2i", 0.3462, 0.3953, 0.4693], ["O", "2i", 0.3976, 0.1577, 0.6145], ["O", "2i", 0.4157, 0.6702, 0.9194], ["O", "2i", 0.4742, 0.8022, 0.6258], ["O", "2i", 0.469, 0.374, 0.8519]], "relaxed_in": "r²SCAN", "starting_structure": "a measured one from the Crystallography Open Database"}, "values": {"net_doping_per_cm3": [1e+18, 1e+19, 1e+20, 1e+21], "seebeck_coefficient_microvolt_per_K": {"300 K": [689, 491, 294, 111], "600 K": [756, 558, 359, 162], "900 K": [788, 590, 391, 192]}, "seebeck_coefficient_with_scattering_by_density_of_states_microvolt_per_K": {"300 K": [638, 440, 243, 64], "600 K": [719, 521, 323, 130], "900 K": [763, 565, 367, 171]}, "seebeck_coefficient_by_axis_microvolt_per_K": {"best conducting": {"300 K": [685, 487, 291, 112], "600 K": [759, 561, 363, 168], "900 K": [796, 598, 400, 203]}, "second": {"300 K": [698, 500, 305, 125], "600 K": [762, 563, 365, 165], "900 K": [784, 585, 386, 183]}, "third": {"300 K": [686, 487, 287, 83], "600 K": [738, 540, 341, 144], "900 K": [774, 576, 378, 180]}}, "conductivity_over_relaxation_time_1e18_per_ohm_m_s": {"300 K": [0.0036, 0.036, 0.35, 2.7], "600 K": [0.002, 0.02, 0.2, 1.7], "900 K": [0.0014, 0.014, 0.14, 1.2]}, "conductivity_over_relaxation_time_by_axis_1e18_per_ohm_m_s": {"best conducting": {"300 K": [0.0051, 0.051, 0.49, 3.7], "600 K": [0.0029, 0.029, 0.28, 2.4], "900 K": [0.002, 0.02, 0.2, 1.8]}, "second": {"300 K": [0.0035, 0.035, 0.34, 2.8], "600 K": [0.0021, 0.021, 0.21, 1.8], "900 K": [0.0014, 0.014, 0.14, 1.2]}, "third": {"300 K": [0.0023, 0.023, 0.22, 1.5], "600 K": [0.0012, 0.012, 0.11, 0.88], "900 K": [0.00073, 0.0073, 0.072, 0.61]}}, "fermi_level_below_the_valence_band_top_eV": {"300 K": [-0.15, -0.09, -0.03, 0.04], "600 K": [-0.37, -0.25, -0.13, 0.0], "900 K": [-0.6, -0.42, -0.24, -0.05]}, "conductivity_mass_in_electron_masses": {"300 K": [7.7, 7.8, 8.0, 11], "600 K": [14, 14, 14, 17], "900 K": [20, 21, 21, 23]}, "seebeck_mass_in_electron_masses": {"300 K": [4.6, 4.6, 4.5, 4.1], "600 K": [3.8, 3.8, 3.8, 3.4], "900 K": [3.3, 3.3, 3.2, 3.0]}, "highest_power_factor_over_relaxation_time_1e10_W_per_m_K2_s": {"300 K": 4.1, "600 K": 4.6, "900 K": 4.4}, "doping_at_that_power_factor_per_cm3": {"300 K": 4e+20, "600 K": 7e+20, "900 K": 9e+20}, "seebeck_coefficient_at_that_power_factor_microvolt_per_K": {"300 K": 181, "600 K": 192, "900 K": 199}, "gap_of_these_bands_eV": 6.47}, "ground_state": {"method": "r²SCAN", "program": "dft", "energy_above_hull_meV_per_atom": 0, "magnetic_order": "none"}, "notes_on_the_results": {"notes": ["The holes are so heavy that they may hop rather than move in bands, which the calculation assumes.", "The bands have a gap of 6.47 eV, against a gap of 6.47 eV without spin–orbit coupling.", "Within 0.3 eV of their top, the valence bands have maxima at the zone-boundary point k = (0.5, 0, 0) (one valley), at the zone-boundary point k = (0.5, 0, 0) (one valley, 0.07 eV lower) and at the zone-boundary point k = (0.5, 0.5, 0.5) (one valley, 0.19 eV lower). Here k is in the reciprocal axes of the conventional cell. Valleys with a barrier of under 15 meV between them count as one. Where two bands cross, the interpolation can make the crossing look like a valley.", "The sums count the calculated bands' states within 1.2 eV of the band edges, with BoltzTraP2's limit on the Fermi function's argument (fd._FD_XMAX) set to 60. For the second set, our script finds the mean squared velocity at each energy in bins of 0.005 meV, on up to eight randomly shifted k-meshes.", "BoltzTraP2 interpolated the bands from 182 k-points that symmetry leaves distinct, and misses further points near the edges by about 2 meV. The crystal's lattice planes lie up to 9.8 Å apart, so each k-point near a band edge was put on a line of 12 across the zone, at right angles to those planes. As a check, the sums were repeated with lines of half as many, and with a Fourier series that is smoother from one line to the next, each time with other random shifts. That changes the given tables of Seebeck coefficients and conductivities by 3% or less, with a coefficient's size taken as at least 86 μV/K and at most 500."]}, "run_times": {"this_property": ["r²SCAN+SOC single point with band energies, 2 runs (58 atoms, 18 k-points): 82 s (bands at 47 k-points) and 2.4 min (bands at 37 k-points) on 16 vCPUs.", "r²SCAN+SOC single point with band energies, 2 runs (58 atoms, 18 k-points, bands at 72 k-points): 5.2 to 11 min each on 16 vCPUs (Intel Xeon).", "BoltzTraP2, band interpolation and Boltzmann transport, 3 runs (58 atoms, 29 bands): from 34 s (92 irreducible k-points) to 38 s (182 irreducible k-points) on 4 vCPUs (Intel Xeon), summing to 1.8 min.", "BoltzTraP2, band interpolation and search for valleys (58 atoms, 29 bands, 44 irreducible k-points): 3 s on 4 vCPUs (AMD EPYC).", "Together these used 5.5 vCPU-hours."]}}